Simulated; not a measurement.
{"formula": "LaSi2P6", "space_group": "Cmc2_1", "property": "surface energy and band edges", "of": {"face": "(0 0 1)", "terminations": ["half a plane of P, with La at 0.22 Å beneath it as cut", "half a plane of P, with P at 0.17 Å and P at 0.80 Å beneath it as cut"]}, "method": {"name": "r²SCAN on a slab", "program": "dft"}, "notes": ["The cut leaves half of one plane on each side, and a face that ends in a whole plane can have very different values.", "The slab's two sides differ, so its energy and stress are their means, and any pair of numbers is in the order of the terminations.", "The slab is bare and stoichiometric. A learned potential (PET-OMat) chose its cut."], "caution": "Some of these results are doubtful; see the notes after them.", "structure": {"cell": {"a": 10.183, "b": 28.373, "c": 10.474}, "sites": [["La", "4a", 0, 0.0413, 0], ["La", "4a", 0, 0.234, 0.4611], ["La", "4a", 0, 0.31, 0.9804], ["La", "4a", 0, 0.4187, 0.575], ["Si", "8b", 0.1608, 0.0807, 0.3981], ["Si", "8b", 0.1707, 0.4336, 0.2164], ["Si", "8b", 0.1712, 0.1785, 0.1899], ["Si", "8b", 0.1772, 0.1649, 0.8569], ["P", "4a", 0, 0.0429, 0.2981], ["P", "4a", 0, 0.0774, 0.7182], ["P", "4a", 0, 0.1554, 0.7239], ["P", "4a", 0, 0.2267, 0.1732], ["P", "4a", 0, 0.3173, 0.6979], ["P", "4a", 0, 0.3455, 0.3666], ["P", "4a", 0, 0.4257, 0.9362], ["P", "4a", 0, 0.4683, 0.113], ["P", "8b", 0.1537, 0.0478, 0.5964], ["P", "8b", 0.1553, 0.3547, 0.223], ["P", "8b", 0.1604, 0.458, 0.8238], ["P", "8b", 0.1653, 0.2669, 0.6898], ["P", "8b", 0.1995, 0.4707, 0.4014], ["P", "8b", 0.2035, 0.156, 0.3953], ["P", "8b", 0.2053, 0.1233, 0.0386], ["P", "8b", 0.2063, 0.2415, 0.8851]], "relaxed_in": "r²SCAN", "starting_structure": "a calculated one from the Materials Project", "slab": {"atoms": 144, "thickness_A": 20.9, "surface_cell": {"a": 10.18, "b": 15.07, "gamma": 109.7}}}, "values": {"mean_surface_energy_J_per_m2": null, "ionisation_energy_eV": null, "electron_affinity_eV": null}, "ground_state": {"method": "r²SCAN", "program": "dft", "energy_above_hull_meV_per_atom": 0, "magnetic_order": "none"}, "notes_on_the_results": {"notes": ["As cut, the slab has an electric field inside, from a polar cut or from charge that passes between its sides, and it wasn't relaxed. Another termination of this face needn't have one. Such a field tilts a slab's levels, and makes its energy depend on its thickness. So its figures are unreliable, and none is given as a value.", "The cut breaks 9.0 La–P (3.07 to 3.54 Å), 2.8 Si–P (2.25 to 2.28 Å) and 1.4 P–P (2.19 to 2.21 Å) bonds per nm², for the two new faces together.", "The remaining notes are on the crystal's structure and ground state.", "At its size, the gap in r²SCAN is typically 20 to 40% too narrow, by our tests, and can be under half the real one."], "on_the_method": {"known_error": "None applies, since it gives no value."}}, "run_times": {"this_property": ["The learned potential PET-OMat, first guess at the structure, which DFT may not use (72 atoms): 11 s on 4 vCPUs (Intel Xeon).", "The learned potential PET-OMat, screening and relaxations of candidate slabs, 7 runs: from 7 s (at most 128 atoms) to 5.8 min (at most 200 atoms, 1 face) on 16 vCPUs, summing to 18 min.", "r²SCAN relaxation in a fixed cell, 2 runs (4 k-points, cell with vacuum): 41 s (72 atoms, 6 steps) and 4.5 min (144 atoms, 9 steps) on 16 vCPUs.", "r²SCAN single point (72 atoms, 9 k-points, cell with vacuum): 70 s on 4 vCPUs (Intel Xeon 6975P-C).", "r²SCAN single point (72 atoms, 3×3×3 k-mesh): 4 s on one H100 GPU.", "r²SCAN single point, 3 runs: from 51 s (72 atoms, 24 k-points) to 3.8 min (72 atoms, 180 k-points) on 16 vCPUs (AMD EPYC), summing to 6.1 min.", "r²SCAN relaxation in a fixed cell, 8 runs (cell with vacuum): from 2.2 min (144 atoms, 2 k-points, 9 steps) to 7.5 min (216 atoms, 6 k-points, 7 steps) on 16 vCPUs (AMD EPYC), summing to 34 min.", "r²SCAN relaxation in a fixed cell, 2 runs (216 atoms, cell with vacuum): 5.0 min (8 k-points, 6 steps) and 10 min (12 k-points, 9 steps) on 32 vCPUs (AMD EPYC).", "r²SCAN single point, 25 runs: from 15 s (72 atoms, 4 k-points, cell with vacuum) to 6.0 min (144 atoms, 18 k-points, cell with vacuum) on 16 vCPUs (AMD EPYC), summing to 55 min.", "r²SCAN single point, 5 runs (216 atoms, cell with vacuum): from 5.2 min to 11 min (both of those: 18 k-points) on 32 vCPUs, summing to 40 min.", "r²SCAN single point with band energies, 5 runs: from 14 s (72 atoms, 6 k-points, bands at 1 k-point) to 10 min (216 atoms, 6 k-points, bands at 14 k-points, cell with vacuum) on 16 vCPUs (AMD EPYC), summing to 21 min.", "r²SCAN single point with band energies (216 atoms, 24 k-points, bands at 14 k-points, cell with vacuum): 13 min on 32 vCPUs (AMD EPYC).", "HSE06 single point with band energies (72 atoms, 6 k-points, bands at 3 k-points): 90 s on 32 vCPUs (AMD EPYC).", "HSE06 single point, 5 runs (cell with vacuum): from 96 s (72 atoms, 4 k-points) to 15 min (144 atoms, 4 k-points) on 16 vCPUs (AMD EPYC), summing to 44 min.", "Together these used 86 vCPU-hours and 4 s of an H100.", "These runs were for 7 cuts of its faces together."]}}